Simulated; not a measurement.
{"material": "an amorphous solid of 71.0% B₂O₃, 20.0% BaO, 9.0% Al₂O₃ by moles", "nominal_atomic_percent": {"Al": 4.09, "B": 32.27, "Ba": 4.55, "O": 59.09}, "how_its_cells_were_made": "The learned potential PET-MAD-S 1.6 cooled 6 melts of about 99 atoms (starting temperature 2700 to 3200 K) at 73 to 88 K/ps, with its pressure corrected to DFT's, to 45% of their starting temperature, and then to 300 K in a few ps. VASP, in r²SCAN+rVV10 without spin, then relaxed each glass's atoms and volume at 0 K. Springs kept the hot anions from pairing. So fast a quench leaves more disorder than a real glass has, and the composition may really crystallise or unmix.", "caution": "Some of these results are doubtful; see the notes after them.", "cells": 6, "density": {"method": "The volume that VASP's r²SCAN+rVV10 gave after the learned potential's quench.", "known_error": "It was 4% from the measured density (root mean square) in 45 oxide glasses and dense films.", "g_per_cm3": 2.62}, "thermal_conductivity": {"method": "Calculated by the harmonic theory of Allen and Feldman, in r²SCAN+rVV10 without spin, by our plane-wave PAW DFT code. That relaxed each cell's atoms again at its volume, to 0.003 eV/Å, and found its force constants by perturbation theory, at 500 eV and Γ. They were interpolated to 4×4×4 wavevectors, with the long-ranged forces of the Born charges. A mode's diffusivity sums its couplings to the others by the heat flux, and we gave that sum's delta function a Gaussian's standard deviation of 1.9 to 2 meV, which is four spacings of the lower half of the modes. The modes have Bose–Einstein statistics, and the structure is frozen at every temperature. Anharmonicity, the long free paths of sound waves, any electrons' heat and a film's interfaces are left out.", "known_error": "It usually reads low, and it failed its check on films. For about 55 bulk oxide glasses at room temperature, it gave a median 0.8 of the measured value, and 0.65 to 1.1 for eight in ten. About a quarter of those were measured as diffusivities, which we multiplied by our own heat capacities. For 19 oxide and nitride films the median was 0.8 too, but that range was 0.5 to 1.6, and it predicted the changes between one laboratory's films no better than assuming none. In–Zn and In–Ga–Zn oxides read 0.45 to 0.75, and no oxide of Hf or Zr could be checked. Other temperatures are nearly unchecked, and the cold values can be much lower still, as Si₃N₄'s was at 100 K.", "numerical_tests": "In tests on three to fourteen oxide cells each, other k-points, a higher cutoff or HSE06 moved the value at 300 K by under 2%. Twice the atoms moved Al₂O₃'s by 2%, and SiO₂'s by −1 ± 8%. VASP's force constants, with our own sum, agreed within 3% in two cells.", "cautions": ["Some of these results are doubtful; see the notes after them."], "at_300_k_w_per_m_k": 0.555, "its_standard_error_over_the_cells": 0.02, "by_cell_at_300_k_w_per_m_k": {"1": 0.562, "2": 0.625, "3": 0.483, "4": 0.517, "5": 0.542, "6": 0.598}, "thermal_diffusivity_at_300_k_mm2_per_s": 0.315, "by_temperature_w_per_m_k": {"100 K": 0.289, "150 K": 0.375, "200 K": 0.445, "250 K": 0.504, "300 K": 0.555, "400 K": 0.636, "500 K": 0.696, "600 K": 0.74}, "notes_on_the_results": {"cautions": ["In cell 4, some interpolated modes away from Γ are imaginary, and are left out."]}}, "minimum_thermal_conductivity": {"method": "Cahill and Pohl's formula, for comparison, with the speeds of sound from Voigt's averages of VASP's r²SCAN+rVV10 elastic constants. For those a learned potential proposed how the ions follow a strain.", "known_error": "For about 75 oxides and nitrides, the value at 300 K was a median 1.0 times the measured one, and 0.7 to 1.6 for eight in ten. Such cells' Young's moduli average about a fifth under the measured ones, so the speeds are probably a tenth low.", "longitudinal_and_transverse_speeds_km_per_s": [4.21, 2.37], "at_300_k_w_per_m_k": 0.83, "at_high_temperature_w_per_m_k": 0.9}, "thermodynamics": {"method": "Our harmonic sums over the same r²SCAN+rVV10 modes of our DFT code, at constant volume.", "known_error": "They weren't checked against measurements. They leave out anharmonicity, expansion, the glass transition and the configurational entropy.", "heat_capacity_j_per_g_k": {"100 K": 0.282, "150 K": 0.396, "200 K": 0.498, "250 K": 0.59, "300 K": 0.671, "400 K": 0.803, "500 K": 0.901, "600 K": 0.973}, "vibrational_entropy_at_300_k_j_per_k_and_mole_of_atoms": 14.9, "zero_point_energy_mev_per_atom": 119.0}, "vibrations": {"method": "Our sums over the same harmonic r²SCAN+rVV10 modes and Allen–Feldman diffusivities of our DFT code, with the cells pooled. A participation ratio is 1 where all atoms share a mode's energy equally.", "known_error": "They weren't checked against measurements. In four cells of various glasses, VASP's wavenumbers agreed within about 5 cm⁻¹ (root mean square). So small a cell describes the lowest band poorly, and overstates a localised mode's participation ratio.", "columns": ["per cent of the modes", "their mean diffusivity in mm²/s", "per cent of the conductivity at 300 K", "their mean participation ratio at Γ", "per cent of the infrared intensity at Γ, by the Born charges of every cell"], "by_wavenumber_per_cm": {"0 to 100": [9.5, 0.494, 27.0, 0.23, 0.4], "100 to 200": [13.4, 0.338, 25.2, 0.33, 1.1], "200 to 300": [7.9, 0.295, 12.1, 0.31, 0.8], "300 to 400": [6.3, 0.299, 8.8, 0.32, 1.0], "400 to 500": [6.7, 0.239, 6.5, 0.33, 1.4], "500 to 600": [7.1, 0.25, 6.0, 0.38, 2.2], "600 to 700": [9.7, 0.209, 5.5, 0.29, 4.8], "700 to 800": [8.0, 0.199, 3.6, 0.28, 5.3], "800 to 900": [3.7, 0.244, 1.5, 0.26, 3.0], "900 to 1000": [3.8, 0.246, 1.3, 0.25, 5.4], "1000 to 1100": [3.2, 0.218, 0.7, 0.23, 4.8], "1100 to 1200": [2.6, 0.136, 0.3, 0.13, 10.2], "1200 to 1300": [4.3, 0.186, 0.4, 0.15, 19.8], "1300 to 1400": [5.6, 0.229, 0.5, 0.17, 20.1], "1400 to 1500": [5.4, 0.308, 0.5, 0.18, 13.9], "1500 to 1600": [2.5, 0.295, 0.2, 0.12, 5.6], "1600 to 1700": [0.2, 0.014, 0.0, 0.03, 0.2], "1900 to 2000": [0.1, 0.013, 0.0, 0.02, 0.2]}}, "dielectric_response": {"method": "Perturbation theory in r²SCAN+rVV10 by our DFT code, on a shifted 2×2×2 mesh, with the ions' part from the harmonic modes at Γ. One soft mode can dominate that part in a cell, so these are medians over every cell.", "known_error": "These weren't themselves checked against measurements. In 356 oxide cells both constants were a median 2% above those of a method in VASP, whose static constant erred by about 25% against measured oxides. That one was 1.6 to 1.8 times too high for five of nine films with much La or Zr, and only 0.4 to 0.6 of the four highest measured constants, those of Nb₂O₅, SrTa₂O₆, LaLuO₃ and a bismuth borate.", "electronic_dielectric_constant": 2.36, "static_dielectric_constant": 5.48, "mean_born_charges_e": {"Al": 2.72, "B": 2.19, "Ba": 2.6, "O": -1.59}}, "notes_on_the_results": {"caution": ["In these cells, as last relaxed in r²SCAN+rVV10 by our DFT code, boron has only two neighbours within 2 Å at 1 of 192 sites. The learned potential's fast quench often leaves such atoms, which a real glass needn't have. In r²SCAN+rVV10, cells with them typically have a harmonic mode at 1,800 to 2,100 cm⁻¹, which cells without them lack."]}, "run_times": ["r²SCAN+rVV10 relaxation, perturbation theory with a field and Allen–Feldman sums in our DFT code, 6 runs (98 to 100 atoms): 324 to 424 s each on 16 vCPUs (AMD EPYC)."]}